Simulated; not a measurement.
{"formula": "HgCd7Te8", "space_group": "F-43m", "property": "Seebeck coefficient against doping and temperature", "of": {"carriers": "electrons"}, "method": {"name": "Boltzmann equation at a constant relaxation time, on r²SCAN's bands with spin–orbit coupling and without rVV10", "program": "The DFT code and BoltzTraP2 26.3.1", "known_error": "In our tests on 18 doped crystals with gaps under 1 eV in r²SCAN, it missed 76 measured coefficients by 24 μV/K in the median, and nine in ten by under 100."}, "notes": ["BoltzTraP2 interpolated the bands from 47 k-points that symmetry leaves distinct, and misses further points near the edges by about 1 meV.", "Each mass is that of one parabolic band with as many electrons and the same conductivity or Seebeck coefficient. Those are of the electrons alone, and count the undoped crystal's own among them.", "While one sign of carrier conducts, the coefficient depends on how the relaxation time changes with energy, and not on its length. The second set of values has scattering in proportion to the density of states, which in doped crystals missed measurements by more, nearly always falling short, and sometimes had the wrong sign.", "The highest power factor is sought among the dopings of 10¹⁷ to 10²¹ per cm³ that give the coefficient the carriers' own sign, and leave the Fermi level within 0.5 eV of the gap.", "Doping only moves the Fermi level in the static crystal's bands, which is crude at 10²¹ per cm³. Phonon drag and polarons are left out, and whether the crystal can be so doped or so heated isn't calculated.", "The remaining notes are on the crystal's structure and ground state.", "Without spin–orbit coupling, a narrow gap in r²SCAN+rVV10 of a compound of Sb, Te, Hg or Tl can be too wide as well as too narrow.", "With spin–orbit coupling a gap in r²SCAN+rVV10 is usually too narrow, so it needn't be nearer the real one than the gap without."], "caution": "Some of these results are doubtful; see the notes after them.", "structure": {"cell": {"a": 13.037}, "sites": [["Hg", "4a", 0, 0, 0], ["Cd", "4b", 0.5, 0.5, 0.5], ["Cd", "24g", 0.0003, 0.25, 0.25], ["Te", "16e", 0.375, 0.375, 0.375], ["Te", "16e", 0.8747, 0.8747, 0.8747]], "relaxed_in": "r²SCAN+rVV10", "starting_structure": "an ordered model of a disordered alloy, made by putting other elements into a structure from the Materials Project or the Crystallography Open Database and relaxing it with the learned potential PET-OMat"}, "values": {"net_doping_per_cm3": [1e+18, 1e+19, 1e+20, 1e+21], "seebeck_coefficient_microvolt_per_K": {"300 K": [-170, -55, null, null], "600 K": [-261, -107, null, null], "900 K": [-302, -152, null, null]}, "seebeck_coefficient_with_scattering_by_density_of_states_microvolt_per_K": {"300 K": [-117, -18, null, null], "600 K": [-195, -47, null, null], "900 K": [-241, -79, null, null]}, "conductivity_over_relaxation_time_1e18_per_ohm_m_s": {"300 K": [0.33, 2.5, null, null], "600 K": [0.29, 2.3, null, null], "900 K": [0.27, 2.1, null, null]}, "undoped_seebeck_coefficient_microvolt_per_K": {"600 K": -385, "900 K": -250}, "undoped_seebeck_coefficient_with_scattering_by_density_of_states_microvolt_per_K": {"600 K": -523, "900 K": -344}, "undoped_conductivity_over_relaxation_time_1e18_per_ohm_m_s": {"600 K": 0.0064, "900 K": 0.088}, "undoped_carriers_of_each_sign_per_cm3": {"600 K": 1.8e+16, "900 K": 3e+17}, "fermi_level_above_the_conduction_band_bottom_eV": {"300 K": [0.03, 0.19, null, null], "600 K": [-0.02, 0.17, null, null], "900 K": [-0.08, 0.14, null, null]}, "conductivity_mass_in_electron_masses": {"300 K": [0.085, 0.11, null, null], "600 K": [0.098, 0.12, null, null], "900 K": [0.11, 0.13, null, null]}, "seebeck_mass_in_electron_masses": {"300 K": [0.074, 0.087, null, null], "600 K": [0.08, 0.091, null, null], "900 K": [0.088, 0.097, null, null]}, "highest_power_factor_over_relaxation_time_1e10_W_per_m_K2_s": {"300 K": 1.0, "600 K": 2.8, "900 K": 5.0}, "doping_at_that_power_factor_per_cm3": {"300 K": 2e+18, "600 K": 6e+18, "900 K": 2e+19}, "seebeck_coefficient_at_that_power_factor_microvolt_per_K": {"300 K": -132, "600 K": -132, "900 K": -128}, "gap_of_these_bands_eV": 0.64}, "ground_state": {"method": "r²SCAN+rVV10", "program": "dft", "energy_above_hull_meV_per_atom": 2, "magnetic_order": "none"}, "notes_on_the_results": {"notes": ["The undoped crystal's own electrons and holes change the coefficient by 10 μV/K or more up to 10¹⁸ per cm³ at 900 K, and the second set's often at heavier doping and lower temperature too. Those values hang on the gap, and on giving electrons and holes the same relaxation time. r²SCAN usually makes a gap too narrow. HSE06 gives these bands a gap of 1.00 eV.", "The bands have a gap of 0.64 eV, against a gap of 0.90 eV without spin–orbit coupling.", "Within 0.3 eV of their bottom, the conduction bands have minima at Γ (one valley).", "The undoped values hang on the gap, and the coefficient above all on the assumption that electrons and holes have the same relaxation time. At 600 K they hold only for a perfect crystal, since a real one's defects can outnumber so few carriers. At 300 K the gap is too wide for the sums to give them.", "A null Seebeck coefficient at one doping is where the Fermi level would lie over 0.5 eV beyond the gap, which wasn't calculated.", "The remaining notes are on the crystal's structure and ground state.", "The ground state's band edges weren't searched for again with spin–orbit coupling, so its gap with that may be too wide."]}, "run_times": {"this_property": ["r²SCAN single point, 2 runs (16 atoms): 5 s (16 k-points) and 16 s (4×4×4 k-mesh) on 4 vCPUs (AMD EPYC).", "r²SCAN single point with band energies (16 atoms, 4×4×4 k-mesh, bands at 20 k-points): 15 s on 16 vCPUs (AMD EPYC).", "r²SCAN single point with band energies (16 atoms, 4×4×4 k-mesh, bands at 2 k-points): 23 s on 4 vCPUs (AMD EPYC).", "r²SCAN+SOC single point with band energies, 4 runs (16 atoms, 4×4×4 k-mesh): from 35 s (bands at 8 k-points) to 64 s (bands at 33 k-points) on 16 vCPUs (AMD EPYC), summing to 3.0 min.", "BoltzTraP2, band interpolation and Boltzmann transport (16 atoms, 18 bands, 47 irreducible k-points): 4 s on 4 vCPUs (AMD EPYC).", "BoltzTraP2, band interpolation and search for valleys (16 atoms, 18 bands, 47 irreducible k-points): 3 s on 4 vCPUs (AMD EPYC).", "Together these used 55 vCPU-minutes."]}}